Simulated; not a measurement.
{"formula": "Y2Ru3Ga4", "space_group": "Fmmm", "property": "plasma frequency and Fermi velocity", "method": {"name": "r²SCAN", "program": "The DFT code and BoltzTraP2 26.3.1", "known_error": "In our tests on 28 metals, its plasma frequencies missed the measured ones by 13% in the median and were mostly too high, most of all in the magnets Fe and FeSn, at 1.7 and 2.6 times the measured."}, "notes": ["BoltzTraP2 interpolated the bands from 2084 irreducible k-points. The sums over the Fermi surface are at 300 K, without spin–orbit coupling. The plasma frequency is Drude's, unscreened. All electrons are taken to have one mean free path λ, which isn't calculated. Correlations that make electrons heavier are left out.", "These are the figures of the magnetic order that is given, and can change much with that order.", "The remaining notes are on the crystal's structure and ground state.", "r²SCAN can give a metal moments that are too large, or that the real one lacks, and can choose the wrong order."], "caution": "The crystal's structure or ground state is in some doubt; see the notes after the results.", "structure": {"cell": {"a": 5.351, "b": 9.403, "c": 12.848}, "sites": [["Y", "8i", 0, 0, 0.3729], ["Ru", "4a", 0, 0, 0], ["Ru", "8e", 0.25, 0.25, 0], ["Ga", "16m", 0, 0.1728, 0.1633]], "relaxed_in": "r²SCAN", "starting_structure": "a calculated one from the Alexandria database"}, "values": {"plasma_frequency_eV": 3.27, "rms_fermi_velocity_1e5_m_per_s": 3.65, "resistivity_times_mean_free_path_1e-16_ohm_m2": 18.0, "lowest_plasma_frequency_eV": 2.75, "highest_plasma_frequency_eV": 3.67, "resistivity_times_mean_free_path_along_best_axis_1e-16_ohm_m2": 15.4, "resistivity_times_mean_free_path_along_worst_axis_1e-16_ohm_m2": 22.9}, "ground_state": {"method": "r²SCAN", "program": "dft", "energy_above_hull_meV_per_atom": 114, "magnetic_order": "antiferromagnetic", "kind_of_order_is_decided_in_this_method": false}, "notes_on_the_results": {"notes": ["The plasma frequency is 3.67 eV along c, 3.33 along a and 2.75 along b, with a root mean square of 3.27. On their own k-mesh, these sums have 0.55 states per eV and atom at the Fermi level.", "The resistivity times λ is 15.4 × 10⁻¹⁶ Ω m² along c, 17.3 along a and 22.9 along b, with a harmonic mean of 18.0.", "The remaining notes are on the crystal's structure and ground state.", "The magnetic order is undecided, since the lowest states are too close to rank with confidence.", "The ground state leaves out spin–orbit coupling, which is strong on Ru, and can change or remove the moments, and with them the order and any gap."]}, "run_times": {"this_property": ["r²SCAN single point with band energies, 14 runs (18 atoms, 320 k-points, spin-polarised): from 40 s (bands at 50 k-points) to 2.5 min (bands at 320 k-points) on 16 vCPUs, summing to 19 min.", "BoltzTraP2, band interpolation and Boltzmann transport, 5 runs (18 atoms, 22 bands): from 7 s (50 irreducible k-points) to 49 s (2,084 irreducible k-points) on 4 vCPUs (AMD EPYC), summing to 87 s.", "Together these used 5.1 vCPU-hours."]}}